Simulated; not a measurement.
{"formula": "La2Y5", "space_group": "C2/c", "property": "orbital make-up of the electronic states", "method": {"name": "r²SCAN, with Löwdin's projections of the states", "program": "our DFT code", "known_error": "In our tests on 61 crystals, our DFT code and VASP agreed within 0.05 eV on a centre and 1 point on a share nine times in ten, but another choice of orbitals often changes a share by 10 to 60% of itself, and typically moves a centre by 0.1 eV, or by 0.3 for an early metal's d and 0.7 for a metal's p."}, "notes": ["Our DFT code projects the states on free atoms' orbitals, made orthogonal by Löwdin's method, and our own script averages over energy, so counts and shares are approximate.", "A shell's centre is the mean energy of the middle 80% of its filled states, over all its element's atoms, and its marks are the means around their 10% and 90% points. Its count includes its share of the bonds, so a formally empty shell has one too.", "Energies are from the Fermi level, and states are counted down to −12 eV, or −17 for La 5d and Y 4d. A shell may have gaps between its marks, so its centre is a mean and needn't be a level. Weight in a distant band can pull a mark far out, and the centre too.", "Densities of states are of both spins, and are converged to about 5%, except beside narrow peaks and in dips. Those at the Fermi level are averaged over about 0.1 eV, so beside a steep edge they take in its tail.", "The rest of the states lies in shells that aren't named, such as most elements' outer s, or in no orbital, as between the atoms. Most metals' empty p shells aren't projected on, so their neighbours' counts and shares take in part of that weight.", "The d shells of La and Y are wide enough to take in part of the neighbours' states, so their weight in the filled states and at the Fermi level can be too high.", "The f shell of La is empty in the free atom, so its count is mixed in from other states, and its weight in the filled states and at the Fermi level depends much on the projection.", "The remaining notes are on the crystal's structure and ground state.", "r²SCAN can give a metal moments that are too large, or that the real one lacks, and can choose the wrong order."], "structure": {"cell": {"a": 16.144, "b": 6.454, "c": 9.498, "beta": 95}, "sites": [["La", "8f", 0.0744, 0.1685, 0.1119], ["Y", "4e", 0, 0.6585, 0.25], ["Y", "8f", 0.1473, 0.3399, 0.4673], ["Y", "8f", 0.2132, 0.1686, 0.8205]], "relaxed_in": "r²SCAN", "starting_structure": "a calculated one from the Alexandria database"}, "values": {"filled_shells": {"La 5d": {"electrons_per_atom": 2.5, "centre_eV": -1.05, "lower_mark_eV": -2.1, "upper_mark_eV": -0.3}, "La 4f": {"electrons_per_atom": 0.1, "centre_eV": -0.6, "lower_mark_eV": -1.5, "upper_mark_eV": -0.1}, "Y 4d": {"electrons_per_atom": 1.9, "centre_eV": -0.9, "lower_mark_eV": -1.9, "upper_mark_eV": -0.2}}, "states_at_the_fermi_level_per_eV_per_atom": 1.02, "mean_states_per_eV_per_atom_in_ranges_from_the_fermi_level": {"−1.5 to 0 eV": 1.29, "−0.3 to 0 eV": 1.05, "0 to 0.3 eV": 1.13, "0 to 1.5 eV": 1.59}, "shares_at_the_fermi_level_percent": {"Y 4d": 63, "La 5d": 23, "La 4f": 3, "the rest": 11}, "states_at_the_fermi_level_per_eV_per_atom_of_its_element": {"La 5d": 0.8, "La 4f": 0.1, "Y 4d": 0.9}}, "ground_state": {"method": "r²SCAN", "program": "our DFT code", "energy_above_hull_meV_per_atom": 22, "magnetic_order": "antiferromagnetic"}, "notes_on_the_results": {"notes": ["Within 1.5 eV of the Fermi level the density of states, per eV and atom and averaged over about 0.1 eV, is highest (2.13) at +1.20 eV. Within 1.5 eV of the Fermi level it is lowest (0.97) at −0.10 eV."]}, "run_times": {"this_property": ["Our DFT code, r²SCAN single point with density of states, 2 runs (28 atoms, 72 k-points, 280-point k-mesh for the density of states, spin-polarised): 6.2 to 11 min each on 16 vCPUs (AMD EPYC)."]}}